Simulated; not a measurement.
{"formula": "LuHSe", "space_group": "P-6m2", "property": "refractive index and optical absorption", "method": {"name": "r²SCAN by independent particles, moved to HSE06's gap, without excitons, local fields, phonons or spin–orbit coupling", "program": "dft", "known_error": "In our tests on 54 crystals with direct gaps over 1.2 eV, it missed the refractive index measured below the gap by 3% on average, while Abbe numbers were about a quarter too high, and absorption near the edge was often only half the measured."}, "notes": ["The onsets share the error of HSE06's gap. In our tests on 150 semiconductors to which it gave 1 to 4 eV, HSE06 missed the measured gap by 0.3 eV on average, and was up to about 1 eV too narrow in ionic ones.", "The remaining notes are on the crystal's structure and ground state.", "The gap in r²SCAN is typically 20 to 30% too narrow, by our tests."], "caution": "The crystal's structure or ground state is in some doubt; see the notes after the results.", "structure": {"cell": {"a": 3.738, "c": 3.836}, "sites": [["Lu", "1a", 0, 0, 0], ["H", "1c", "1/3", "2/3", 0], ["Se", "1f", "2/3", "1/3", 0.5]], "relaxed_in": "r²SCAN", "starting_structure": "a calculated one from the Materials Project"}, "values": {"refractive_index_at_long_wavelengths": 2.79, "electronic_permittivity": 7.76, "refractive_index_at_589_nm": 2.98, "refractive_index_at_589_nm_by_polarisation": {"across c": 2.98, "along c": 2.99}, "birefringence_at_long_wavelengths": 0.038, "birefringence_at_589_nm": 0.01, "abbe_number": null, "onset_of_direct_absorption_at_1_per_μm_eV": 2.72, "onset_above_band_gap_eV": 0.55, "onset_of_direct_absorption_at_10_per_μm_eV": 3.81, "direct_absorption_at_589_nm_per_μm": 0, "efficiency_of_an_ideal_solar_cell_0.5_μm_thick_by_direct_absorption_percent": 6.3}, "ground_state": {"method": "r²SCAN", "program": "dft", "energy_above_hull_meV_per_atom": 0, "magnetic_order": "none"}, "notes_on_the_results": {"notes": ["Every transition is moved up by 0.47 eV, which makes the least direct gap 2.71 eV, as in HSE06. The band gap in HSE06 is 2.17 eV, and without phonons nothing is absorbed between the two.", "The transition across r²SCAN's least direct gap, at A, is allowed: its Kane energy 2|p|²/m is 11.13 eV, as a mean over polarisations (17 across c and 0.00 along c). That is summed over the 2 transitions within about 0.03 eV of the lowest.", "Some polarisation reaches 1 per μm at 2.71 eV, and at 3.77 eV all of them do, a spread of 1.06 eV. By axis, it is first reached at 2.71 eV across c and 3.77 eV along c.", "Up to 10 eV, the mean ε₂, smoothed by 0.1 eV, has peaks of 13 at 4.7 eV and 15 at 6.1 eV.", "The mean index rises by 0.1884 from 656 to 486 nm, for an Abbe number of 10.5, which doesn't count, since the crystal absorbs at or near those wavelengths.", "Sunlight (AM1.5G) offers 11.1 mA/cm² above the band gap of 2.17 eV, of which a film 500 nm thick on a mirror, with no reflection at its front, absorbs 3.7 by direct transitions. With only the radiative loss of a perfect absorber with that gap, a film's efficiency would be 6.3%. With so indirect a gap a real film also absorbs with a phonon's help, as silicon does, and could be far more efficient.", "The remaining notes are on the crystal's structure and ground state.", "Learned potentials relaxed some other structures of this formula and put them higher, and DFT didn't calculate them, so one may still be lower."]}, "run_times": {"this_property": ["HSE06 single point with band energies (3 atoms, 6×6×6 k-mesh, bands at 1 k-point): 8 s on 16 vCPUs (AMD EPYC).", "r²SCAN single point with independent-particle optics (3 atoms, 8×8×8 k-mesh, 37 bands, k·p interpolation between the k-points): 15 s on 4 vCPUs (AMD EPYC).", "r²SCAN single point with independent-particle optics (3 atoms, 8×8×8 k-mesh, 1 k-point for the optics, 11 empty bands): 6 s on 4 vCPUs (AMD EPYC).", "Together these used 3.5 vCPU-minutes."]}}